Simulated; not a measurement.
{"formula": "Rb2BiF7", "space_group": "C2/c", "property": "refractive index and optical absorption", "method": {"name": "r²SCAN by independent particles, moved to HSE06's gap, without excitons, local fields, phonons or spin–orbit coupling", "program": "dft", "known_error": "In our tests on 54 crystals with direct gaps over 1.2 eV, it missed the refractive index measured below the gap by 3% on average, while Abbe numbers were about a quarter too high, and absorption near the edge was often only half the measured."}, "notes": ["If p, d or f levels of Bi form a band edge, spin–orbit coupling mixes them, which can brighten a weak or forbidden transition, though not one that parity forbids, and can shrink the spread between polarisations.", "The onsets rest on HSE06's gap, which is too narrow in such halides, and leave out excitons, which lower a real edge and so take back part of that error. In our tests on five, that gap lay from 1.5 eV under the measured edge of absorption to 0.3 above it.", "The remaining notes are on the crystal's structure and ground state.", "The gap of a halide in r²SCAN is typically 25 to 35% too narrow, by our tests."], "values": {"refractive_index_at_long_wavelengths": 1.55, "electronic_permittivity": 2.39, "refractive_index_at_589_nm": 1.56, "refractive_index_at_589_nm_by_polarisation": {"at 19° from c": 1.54, "along b": 1.57, "at 17° from a": 1.58}, "birefringence_at_long_wavelengths": 0.04, "birefringence_at_589_nm": 0.041, "abbe_number": 38, "onset_of_direct_absorption_at_1_per_μm_eV": 4.53, "onset_above_band_gap_eV": 0.23, "onset_of_direct_absorption_at_10_per_μm_eV": 4.89, "direct_absorption_at_589_nm_per_μm": 0, "efficiency_of_an_ideal_solar_cell_0.5_μm_thick_by_direct_absorption_percent": 0.0}, "structure": {"cell": {"a": 13.562, "b": 6.919, "c": 8.72, "beta": 125.81}, "sites": [["Rb", "8f", 0.1715, 0.0079, 0.1166], ["Bi", "4e", 0, 0.4424, 0.25], ["F", "4e", 0, 0.1355, 0.25], ["F", "8f", 0.076, 0.3647, 0.1127], ["F", "8f", 0.1074, 0.3187, 0.7992], ["F", "8f", 0.1649, 0.3745, 0.4966]], "relaxed_in": "r²SCAN", "starting_structure": "a guess, made by putting other elements into another crystal's structure, and relaxing or resizing it with learned potentials"}, "ground_state": {"method": "r²SCAN", "program": "dft", "energy_above_hull_meV_per_atom": 0, "magnetic_order": "none"}, "notes_on_the_results": {"notes": ["Every transition is moved up by 1.40 eV, which makes the least direct gap 4.31 eV, as in HSE06. That is also its band gap.", "The transition across r²SCAN's least direct gap, at Γ, is weak: its Kane energy 2|p|²/m is 0.06 eV, as a mean over polarisations. No transition at that point up to 3.0 eV higher has a mean Kane energy of 1 eV.", "Some polarisation reaches 1 per μm at 4.38 eV, and at 4.64 eV all of them do, a spread of 0.26 eV. The first polarisation lies at 7° from c and the last at 59° from a, 74° apart.", "Up to 11 eV, the mean ε₂, smoothed by 0.1 eV, has peaks of 1.2 at 5.2 eV and 4.2 at 8.1 eV."]}, "run_times": {"this_property": ["HSE06 single point with band energies (20 atoms, 30 k-points, bands at 5 k-points): 11 s on 16 vCPUs (AMD EPYC).", "r²SCAN single point with independent-particle optics (20 atoms, 48 k-points, 24-point k-mesh for the optics, 150 bands, k·p interpolation between the k-points): 67 s on 4 vCPUs (Intel Xeon).", "r²SCAN single point with independent-particle optics (20 atoms, 48 k-points, 1 k-point for the optics, 34 empty bands): 24 s on 4 vCPUs (Intel Xeon).", "Together these used 9.0 vCPU-minutes."]}}